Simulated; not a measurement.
{"formula": "C4H4ON2S", "space_group": "P-1", "property": "effective masses", "method": {"name": "r²SCAN+rVV10 without spin–orbit coupling or phonons, as the bare bands' conductivity masses, averaged over each edge's carriers at 300 K", "program": "The DFT code and BoltzTraP2 26.3.1"}, "notes": ["A carrier's mass is the harmonic mean over directions.", "The distance to the next band is the least at one k-point, among the states within 0.1 eV of the edge.", "Coordinates of k are in the reciprocal axes of the conventional cell.", "The remaining notes are on the crystal's structure and ground state.", "In a crystal of molecules, the gap in r²SCAN+rVV10 was typically 35 to 45% narrower than by G₀W₀ in our tests."], "caution": "Some of these results are doubtful; see the notes after them.", "structure": {"cell": {"a": 4.211, "b": 5.929, "c": 10.444, "alpha": 105.77, "beta": 94.18, "gamma": 92.48}, "sites": [["C", "2i", 0.0635, 0.3559, 0.1992], ["C", "2i", 0.1354, 0.6779, 0.3974], ["C", "2i", 0.2102, 0.4484, 0.3231], ["C", "2i", 0.2173, 0.3011, 0.7947], ["H", "2i", 0.1015, 0.1822, 0.1376], ["H", "2i", 0.1427, 0.0471, 0.6149], ["H", "2i", 0.2631, 0.6014, 0.9494], ["H", "2i", 0.3781, 0.3529, 0.3682], ["O", "2i", 0.2478, 0.781, 0.5121], ["N", "2i", 0.0832, 0.2122, 0.6684], ["N", "2i", 0.1435, 0.5213, 0.8575], ["S", "2i", 0.4551, 0.1468, 0.8708]], "relaxed_in": "r²SCAN+rVV10", "starting_structure": "a measured one from the Crystallography Open Database"}, "values": {"electron_mass_mₑ": 2.4, "electron_masses_by_direction_mₑ": {"at 4° from the normal to the ac plane": 1.2, "at 13° from c": 3.2, "at 15° from the normal to the bc plane": 9.0}, "electron_density_of_states_mass_mₑ": 2.9, "effective_density_of_conduction_states_at_300_K_per_cm3": 1.2e+20, "conduction_bottom_at": "zone-boundary point k = (0.5, −0.5, 0)", "distance_to_the_next_conduction_band_eV": 0.08, "hole_mass_mₑ": 4.7, "hole_masses_by_direction_mₑ": {"at 23° from [1−11]": 2.6, "at 8° from [011]": 6.8, "at 26° from [110]": 9.2}, "hole_density_of_states_mass_mₑ": 7.2, "effective_density_of_valence_states_at_300_K_per_cm3": 4.9e+20, "valence_top_at": "near k = (−0.5, 0.17, 0.3)", "distance_to_the_next_valence_band_eV": 0.0}, "ground_state": {"method": "r²SCAN+rVV10", "program": "dft", "energy_above_hull_meV_per_atom": 139, "magnetic_order": "none"}, "notes_on_the_results": {"notes": ["The remaining notes are on the crystal's structure and ground state.", "Another structure of this formula, a measured one (COD 4506048) in space group P2_1/c, made of separate C₄H₄ON₂S molecules whose atoms are bonded differently, lies 7 meV per atom below the crystal."], "on_the_method": {"known_error": "We have no test on crystals of molecules or on bands as narrow as its holes', whose masses depend strongly on the functional, and whose real carriers often hop as small polarons."}}, "run_times": {"this_property": ["r²SCAN+rVV10 single point with band energies, 6 runs (24 atoms, 40 k-points): from 6 s (bands at 1 k-point) to 15 s (bands at 320 k-points) on 16 vCPUs (AMD EPYC), summing to 71 s.", "BoltzTraP2, band interpolation and Boltzmann transport (24 atoms, 7 bands, 642 irreducible k-points): 14 s on 4 vCPUs (AMD EPYC).", "Together these used 20 vCPU-minutes."]}}